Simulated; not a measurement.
{"formula": "Sm2Ni2In", "space_group": "Cmmm", "property": "electric field gradients and quadrupole couplings", "method": {"name": "r²SCAN", "program": "our DFT code", "known_error": "In our tests on 74 crystals, 83 quadrupole couplings of various elements lay typically 10% from the measured ones, and within 25% four times in five, though small ones can be far off."}, "notes": ["The gradients are for atoms at rest. Vzz is the tensor's principal value of largest size. A coupling is the size of eQVzz/h, for the isotope's tabulated quadrupole moment Q (Stone, IAEA, INDC(NDS)-0833, 2021).", "Spin–orbit coupling is left out, which can move the gradients at and beside In. In our tests it moved some heavy elements' by next to nothing, and Bi's in Bi₂Se₃ by over half.", "The gradient at Ni is less sure than the known error says. In our repeats of gradients over 0.3 × 10²¹ V/m² that passed our other checks, our DFT code's and VASP's sizes differed by over a quarter at 17 of 48 sites of Ni and 12 of 44 of Ir, against 4% of all others.", "In our tests on five metals of lanthanides with 4f in the core, each relaxed in both codes, our DFT code's and VASP's gradients at atoms other than the lanthanide and Pt differed by up to a quarter, and small ones and their asymmetries by more.", "Any hyperfine field from the 4f moments of Sm is left out.", "The remaining notes are on the crystal's structure and ground state.", "Sm is calculated as trivalent, with its 4f electrons held in the core, so their moment and levels are left out. Its PAW file is pslibrary's, regenerated with an added f projector that was set by agreement with VASP."], "caution": "Some of these results are doubtful; see the notes after them.", "values": {"sites": {"Sm": {"Vzz_1e21_V_per_m2": null}, "Ni": {"Vzz_1e21_V_per_m2": 5.25, "asymmetry": 0.56, "isotope": "61Ni", "quadrupole_coupling_size_MHz": 20.6, "highest_NQR_line_MHz": 10.8}, "In": {"Vzz_1e21_V_per_m2": -10.7, "asymmetry": 0.31, "Vzz_axis": "along b (towards a neighbouring Ni)", "isotope": "115In", "quadrupole_coupling_size_MHz": 199, "highest_NQR_line_MHz": 32.9}}}, "structure": {"cell": {"a": 3.924, "b": 14.378, "c": 3.762}, "sites": [["Sm", "4i", 0, 0.137, 0], ["Ni", "4j", 0, 0.2989, 0.5], ["In", "2c", 0.5, 0, 0.5]], "relaxed_in": "r²SCAN", "starting_structure": "a calculated one from the Materials Project"}, "ground_state": {"method": "r²SCAN", "program": "our DFT code", "energy_above_hull_meV_per_atom": 0, "magnetic_order_without_4f_moments": "none"}, "notes_on_the_results": {"notes": ["In 10²¹ V/m², Vzz comes out as −2.3 (asymmetry 0.77) at Sm. That isn't given as a value, since the 4f electrons are frozen as a round shell, which leaves out their own gradient.", "By Löwdin's projections, In's p orbital along the axis of Vzz holds 0.88 electrons, and the two across it 0.74 each on average. These counts move charge from anions to cations, so they compare only between sites with like neighbours, and to about 0.03 electron. In our tests an imbalance of under 0.2 electron followed the gradient poorly.", "At Ni, a coarser mesh of k-points may change the gradient by up to a quarter, or by 0.04 × 10²¹ V/m² where it is small."]}, "run_times": {"this_property": ["Our DFT code, r²SCAN single point with electric field gradients (5 atoms, 3,822 k-points): 19 s on 16 vCPUs (AMD EPYC).", "Our DFT code, r²SCAN single point with electric field gradients (5 atoms, 1,728 k-points): 26 s on 4 vCPUs (AMD EPYC).", "Our DFT code, r²SCAN single point (5 atoms, 880 k-points): 24 s on 4 vCPUs (AMD EPYC).", "Together these used 8.4 vCPU-minutes."]}}